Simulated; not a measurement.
{"formula": "SmRh6Ge4", "space_group": "P-6m2", "property": "optical response and colour of a metal", "method": {"name": "r²SCAN", "program": "our DFT code", "known_error": "In our tests on 21 metals, its reflectance near 633 nm missed the measured one by 4 percentage points in the median, but by 19 to 28 in copper, TiN and AuAl₂, and in an earlier test by 38 in VN."}, "notes": ["The spectrum is that of independent particles, without local fields or spin–orbit coupling. The free electrons' damping isn't calculated, but taken as 0.1 eV. The transitions between bands are smeared by 0.1 eV, and their lifetimes, which would smooth peaks and dips, are left out.", "A reflectance is a flat surface's at normal incidence, and the colour is that of its mirror reflection in daylight. They and ε are means over polarisations. The film is free-standing and has that mean ε, and the sunlight is AM1.5G. The sphere is far smaller than the wavelength, and a value for a range is a mean over photon energy.", "The 4f electrons of Sm are held in the core, so every transition from or to them is missing.", "The lowest plasmon is taken as the first energy at which ε₁ rises through zero with an ε₂ under 2, or under 5 if that zero is sharp. The strongest peak of energy loss can lie far higher. Over 8 eV ε₁ often grazes zero, so the plasmon can be many eV wide, and another zero could have counted. Its energy hasn't been tested against measurement.", "The remaining notes are on the crystal's structure and ground state.", "Sm is calculated as trivalent, with its 4f electrons held in the core, so their moment and levels are left out. Its PAW file is pslibrary's, regenerated with an added f projector that was set by agreement with VASP."], "values": {"unscreened_plasma_energy_of_free_electrons_eV": 3.14, "least_unscreened_plasma_energy_over_polarisations_eV": 2.91, "polarisation_of_plasmon_and_onset": "along c", "lowest_plasmon_eV": 18.89, "interband_onset_eV": null, "reflectance_percent": {"450 nm": 52, "550 nm": 50, "633 nm": 55, "650 nm": 56}, "permittivity_at_633_nm": {"ε1": 1.2, "ε2": 22}, "interband_ε2": {"0.5 eV": 38, "0.75 eV": 43, "1 eV": 35, "1.25 eV": 30, "1.5 eV": 28, "2 eV": 21, "3 eV": 15, "5 eV": 9.7}, "colour_CIELAB": {"L*": 77, "a*": 2, "b*": 0, "C*": 2}, "sunlight_absorbed_by_an_opaque_piece_percent": 45, "daylight_through_a_10_nm_film_percent": 23, "width_of_hyperbolic_range_eV": 0.0, "absorption_of_a_small_sphere_in_water_um2_per_um3": {"400 to 700 nm": 14, "700 to 1350 nm": 4.4}, "mean_interband_ε2_from_800_to_2500_nm": 35}, "structure": {"cell": {"a": 7.154, "c": 3.841}, "sites": [["Sm", "1a", 0, 0, 0], ["Rh", "3j", 0.5332, 0.4668, 0], ["Rh", "3k", 0.1999, 0.8001, 0.5], ["Ge", "1c", "1/3", "2/3", 0], ["Ge", "3k", 0.8022, 0.1978, 0.5]], "relaxed_in": "r²SCAN", "starting_structure": "a calculated one from the Materials Project"}, "ground_state": {"method": "r²SCAN", "program": "our DFT code", "energy_above_hull_meV_per_atom": 0, "magnetic_order_without_4f_moments": "none"}, "notes_on_the_results": {"notes": ["The free electrons' plasma energy is 3.14 eV (2.9 across c and 3.6 along c). The plasmon is given for light polarised along c, where the crystal conducts best. That polarisation's ε₁ first rises through zero at 0.60 eV, but with an ε₂ of 15 that is too damped to count as a plasmon. The lowest zero that is sharp, or has little loss, is the plasmon at 18.89 eV.", "Up to 8 eV, the mean ε₂ of the transitions between bands has a local peak of 43 at 0.7 eV. For light polarised along c, the ε₂ of the transitions between bands is already over 1 at 0.3 eV, the lowest energy that is looked at, so no onset is given. A clear window, in which it stays under 1 just above the plasmon, is looked for only where the plasmon lies under 5 eV.", "At 633 nm, by axis, ε is −1.6 + 19i across c and 6.9 + 27i along c.", "The absorption of a small sphere of it in water has no strong, clear peak between 0.5 and 5 eV, but rises to 46 μm² per μm³ by 5 eV. The sphere's plasmon needs ε₁ near −3.5 and a small ε₂.", "From 4.83 eV to 5.89 eV, ε₁ is negative for one polarisation and positive for another, and that is the widest of several such stretches. But to count as hyperbolic it has to be larger in size than ε₂ in both, and no such range is 0.05 eV wide. Within that stretch it comes nearest at 4.97 eV, where ε is 1.6 + 9.1i across c and −2.0 + 11i along c."]}, "run_times": {"this_property": ["Our DFT code, r²SCAN single point with independent-particle optics (11 atoms, 396 k-points, 87 empty bands): 32 min on 4 vCPUs (AMD EPYC)."]}}